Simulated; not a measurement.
{"formula": "RbBiCr4O14", "space_group": "P2_1/c", "property": "refractive index and optical absorption", "method": {"name": "r²SCAN by independent particles, moved to HSE06's gap, without excitons, local fields, phonons or spin–orbit coupling", "program": "dft", "known_error": "In our tests on 54 crystals with direct gaps over 1.2 eV, it missed the refractive index measured below the gap by 3% on average, while Abbe numbers were about a quarter too high, and absorption near the edge was often only half the measured."}, "notes": ["If p, d or f levels of Bi form a band edge, spin–orbit coupling mixes them, which can brighten a weak or forbidden transition, though not one that parity forbids.", "The chromate ion also absorbs light below this gap, by an excitation within the ion, so the gap is no edge of absorption. The onsets and the Abbe number are then too high, and the index too low.", "The onsets share the error of HSE06's gap. We have no test on chromates, and in our tests on 35 oxides of other early transition metals with wide gaps, HSE06 lay 1.0 eV above the measured edge of absorption on average.", "Coordinates of k are in the reciprocal axes of the conventional cell."], "caution": "Some of these results are doubtful; see the notes after them.", "values": {"refractive_index_at_long_wavelengths": 2.15, "electronic_permittivity": 4.61, "refractive_index_at_589_nm": 2.27, "refractive_index_at_589_nm_by_polarisation": {"at 28° from c": 2.25, "along b": 2.26, "at 27° from a": 2.29}, "birefringence_at_long_wavelengths": 0.039, "birefringence_at_589_nm": 0.035, "abbe_number": 12, "onset_of_direct_absorption_at_1_per_μm_eV": 3.46, "onset_above_band_gap_eV": 0.03, "onset_of_direct_absorption_at_10_per_μm_eV": 3.52, "direct_absorption_at_589_nm_per_μm": 0, "efficiency_of_an_ideal_solar_cell_0.5_μm_thick_by_direct_absorption_percent": 1.4}, "structure": {"cell": {"a": 8.88, "b": 17.04, "c": 8.3, "beta": 91.71}, "sites": [["Rb", "4e", -0.0029, 0.1234, 0.2639], ["Bi", "4e", 0.4913, 0.1245, 0.2911], ["Cr", "4e", 0.2341, 0.0518, 0.6315], ["Cr", "4e", 0.2695, 0.7033, 0.8377], ["Cr", "4e", 0.2846, 0.1845, 0.9159], ["Cr", "4e", 0.2984, 0.5589, 0.5871], ["O", "4e", 0.0566, 0.0476, 0.6387], ["O", "4e", 0.1267, 0.7066, 0.9466], ["O", "4e", 0.126, 0.2217, 0.8736], ["O", "4e", 0.1637, 0.5176, 0.4907], ["O", "4e", 0.2243, 0.6444, 0.6706], ["O", "4e", 0.2794, 0.1, 0.4705], ["O", "4e", 0.3035, 0.5369, 0.1335], ["O", "4e", 0.2933, 0.1607, 0.1086], ["O", "4e", 0.308, 0.7071, 0.2755], ["O", "4e", 0.3096, 0.1007, 0.7994], ["O", "4e", 0.3663, 0.5016, 0.7269], ["O", "4e", 0.4099, 0.6643, 0.9348], ["O", "4e", 0.4172, 0.2449, 0.8711], ["O", "4e", 0.4299, 0.5839, 0.4642]], "relaxed_in": "r²SCAN", "starting_structure": "a measured one from the Crystallography Open Database"}, "ground_state": {"method": "r²SCAN", "program": "dft", "energy_above_hull_meV_per_atom": 1, "magnetic_order": "none"}, "notes_on_the_results": {"notes": ["Every transition is moved up by 0.97 eV, which makes the least direct gap 3.46 eV, as in HSE06. The band gap in HSE06 is 3.42 eV, and without phonons nothing is absorbed between the two.", "The transition across r²SCAN's least direct gap, at a point near k = (0.5, 0, −0.33), is weak: its Kane energy 2|p|²/m is 0.10 eV, as a mean over polarisations. That is summed over the 2 transitions within about 0.03 eV of the lowest. The first transition at that point whose mean Kane energy is 1 eV or more lies 0.57 eV higher. But absorption is strong just above that gap, so the transition across the least direct gap doesn't describe the edge.", "The polarisations' onsets lie close together: their spread, from where one reaches 1 per μm to where all do, is 0.02 eV.", "Up to 10 eV, the mean ε₂, smoothed by 0.1 eV, has peaks of 6.2 at 4.3 eV, 5.3 at 5.4 eV and 5.4 at 6.7 eV.", "Spin–orbit coupling, which is left out, narrows the least direct gap by 0.10 eV, and may move the onsets by as much.", "The remaining notes are on the crystal's structure and ground state.", "Without spin–orbit coupling, a wide gap in r²SCAN of an oxide of Bi is typically within about 10% of the measured edge of absorption."]}, "run_times": {"this_property": ["HSE06 single point with band energies (80 atoms, 4 k-points, bands at 7 k-points): 57 s on 32 vCPUs (AMD EPYC).", "r²SCAN single point with independent-particle optics (80 atoms, 16 k-points, 665 bands, k·p interpolation between the k-points): 2.1 min on 16 vCPUs (AMD EPYC).", "r²SCAN single point with independent-particle optics (80 atoms, 16 k-points, 1 k-point for the optics, 196 empty bands): 87 s on 16 vCPUs (AMD EPYC).", "Together these used 87 vCPU-minutes."]}}